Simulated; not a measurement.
{"formula": "ThTe2Cl2", "space_group": "C2/m", "property": "band gap", "method": {"name": "HSE06, without phonons or spin–orbit coupling, but for the values that name the coupling", "program": "dft", "known_error": "In our tests HSE06 closed several narrow gaps, of up to 0.3 eV, and an optical one of 0.75 eV. A zero can also be false where the real crystal has a lower symmetry."}, "notes": ["The calculation keeps the crystal's symmetry, so it could miss a gap that needs orbitals or charges to order, or atoms to pair."], "caution": "The crystal's structure or ground state is in some doubt; see the notes after the results.", "values": {"band_gap_eV": 0.0, "band_gap_with_spin_orbit_eV": 0.0}, "structure": {"cell": {"a": 7.052, "b": 13.891, "c": 7.117, "beta": 114.04}, "sites": [["Th", "4g", 0, 0.1512, 0], ["Te", "4i", 0.1374, 0, 0.3767], ["Te", "4i", 0.379, 0, 0.1357], ["Cl", "8j", 0.2061, 0.2188, 0.7546]], "relaxed_in": "r²SCAN+rVV10", "starting_structure": "a calculated one, made by putting other elements into a structure from the Materials Project or the Crystallography Open Database and relaxing it with the learned potential PET-OMat"}, "ground_state": {"method": "r²SCAN+rVV10", "program": "dft", "energy_above_hull_meV_per_atom": 44, "band_gap_eV": 0.0, "band_gap_with_spin_orbit_eV": 0.0, "magnetic_order": "none"}, "notes_on_the_results": {"notes": ["When HSE06 is made self-consistent with spin–orbit coupling, there is still no gap.", "The remaining notes are on the crystal's structure and ground state.", "The crystal's strongest bonds, judged by their lengths, formed layers before its relaxation, and now form a three-dimensional network."]}, "run_times": {"this_property": ["HSE06 single point with band energies (10 atoms, 60 k-points, bands at 6 k-points): 28 s on 16 vCPUs (AMD EPYC).", "r²SCAN+SOC single point with band energies (10 atoms, 108 k-points, with a search for the band edges over many further k-points): 34 s on 16 vCPUs (Intel Xeon).", "HSE06+SOC single point with band energies (10 atoms, 60 k-points, bands at 4 k-points): 5.3 min on 32 vCPUs (Intel Xeon).", "r²SCAN single point (10 atoms, 36 k-points): 17 s on 4 vCPUs (Intel Xeon).", "r²SCAN single point (10 atoms, 7×7×7 k-mesh): 10 s on 16 vCPUs (AMD EPYC).", "r²SCAN single point with band energies, 3 runs (10 atoms, 180 k-points): from 11 s (bands at 30 k-points) to 26 s (bands at 235 k-points) on 16 vCPUs (Intel Xeon), summing to 52 s.", "Together these used 3.4 vCPU-hours."]}}